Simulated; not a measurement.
{"formula": "Rb2NaYBr6", "space_group": "P2_1/c", "property": "relaxed structure and formation energy", "method": {"name": "r²SCAN+rVV10", "program": "dft"}, "notes": ["A learned potential took the relaxation's first steps, and DFT finished it. No distortion of lower symmetry was looked for, except any that an order of spins or orbitals brings, so the crystal may be unstable against one.", "The hull is built from a list of measured and predicted phases of these elements, in the same method. Most of those were relaxed by a learned potential and then loosely by DFT, which in a few left the potential's cell as it was.", "In our tests the cohesive energies of 22 transition metals missed by 0.4 eV per atom on average, and a compound carries its elements' errors in proportion.", "A label such as Br1 counts that element's sites, in the structure's order.", "The formation energy is relative to bcc Rb, bcc Na, hcp Y (ferromagnetic in r²SCAN+rVV10, unlike the real metal; the moments lower that metal by about 40 meV per Y atom) and solid Br₂.", "The gap of a halide in r²SCAN+rVV10 is typically 25 to 35% too narrow, by our tests."], "caution": "Some of these results are doubtful; see the notes after them.", "values": {"formation_energy_eV_per_atom": -2.059, "energy_above_hull_meV_per_atom": 0, "cohesive_energy_eV_per_atom": 3.66, "band_gap_eV": 4.94, "gap_is_direct": false, "least_direct_gap_eV": 4.96, "density_g_per_cm3": 3.76, "volume_Å3_per_atom": 33.63, "magnetic_order": "none", "dimensions_of_bonding": 3, "is_polar": false, "nearest_neighbours_Å": {"Y–Br": 2.78, "Na–Br": 2.88, "Rb–Br": 3.41}, "neighbours": {"Rb": "9 Br (8 at 3.41 to 3.75 and 1 at 4.29 Å) [1 more Br at 4.69 Å]", "Na": "6 Br (2 at 2.88, 2 at 2.91 and 2 at 2.92 Å) [NaBr₆ octahedron]", "Y": "6 Br (2 at 2.78 and 4 at 2.79 Å) [YBr₆ octahedron]", "Br1": "1 Y at 2.79 Å, 1 Na at 2.92 Å and 3 Rb (1 at 3.41, 1 at 3.66 and 1 at 3.75 Å)", "Br2": "1 Y at 2.79 Å, 1 Na at 2.91 Å and 3 Rb (1 at 3.45, 1 at 3.69 and 1 at 3.75 Å)", "Br3": "1 Y at 2.78 Å, 1 Na at 2.88 Å and 3 Rb (1 at 3.44, 1 at 3.45 and 1 at 4.29 Å)"}, "lowest_mixture_of_other_formulas": [{"formula": "Rb2YBr5", "space_group": "Pnma", "share_of_atoms": 0.8, "formation_energy_eV_per_atom": -2.122, "structure_is_by_analogy": true}, {"formula": "NaBr", "space_group": "Fm-3m", "share_of_atoms": 0.2, "formation_energy_eV_per_atom": -1.8, "structure_is_from": "the Materials Project"}], "energy_above_that_mixture_meV_per_atom": -2}, "structure": {"cell": {"a": 7.619, "b": 7.984, "c": 13.381, "beta": 124.28}, "sites": [["Rb", "4e", 0.2274, 0.0689, 0.75], ["Na", "2a", 0, 0, 0], ["Y", "2d", 0.5, 0, 0.5], ["Br", "4e", 0.1608, 0.1929, 0.4599], ["Br", "4e", 0.2719, 0.7062, 0.462], ["Br", "4e", 0.3331, 0.0104, 0.2543]], "relaxed_in": "r²SCAN+rVV10", "before_relaxation": {"source": "a calculated one from the Open Quantum Materials Database", "space_group": "P2_1/c", "cell": {"a": 7.82, "b": 8.058, "c": 13.656, "beta": 124.58}, "sites": [["Rb", "4e", 0.2314, 0.0642, 0.749], ["Na", "2a", 0, 0, 0], ["Y", "2d", 0.5, 0, 0.5], ["Br", "4e", 0.1661, 0.1927, 0.4594], ["Br", "4e", 0.2745, 0.7075, 0.4633], ["Br", "4e", 0.3341, 0.0091, 0.2564]]}}, "notes_on_the_results": {"notes": ["Through its 6 Br, Na shares corners with 6 Y. Through its 6 Br, Y shares corners with 6 Na. That count leaves out Rb.", "Learned potentials relaxed some other structures of this formula and put them higher, and DFT didn't calculate them, so one may still be lower.", "No moments survive from a start with parallel spins.", "The band gap is indirect, from the zone-boundary point k = (0.5, 0.5, −0.5) to Γ. The least direct gap lies at Γ. Here k is in the reciprocal axes of the conventional cell."], "on_the_method": {"known_error": "On compounds with a large volume per atom in our tests, it missed measured formation enthalpies by 0.06 eV per atom and volumes by 1.7% on average. Its competing phases and elements may have used any of our builds. Put on one zero, their energies agreed within 0.13 meV per atom in nine of ten, but about one magnetic run in fifty ended in another state."}}, "run_times": {"relaxation_and_ground_state": ["The learned potential PET-MAD, first guess at the structure, which DFT may not use (20 atoms): 10 s on 4 vCPUs (AMD EPYC).", "r²SCAN+rVV10 single point, 2 runs (20 atoms): 11 s (18 k-points, spin-polarised) and 18 s (60 k-points) on 16 vCPUs (Intel Xeon).", "r²SCAN+rVV10 relaxation (20 atoms, 18 k-points, 5 steps): 18 s on 16 vCPUs (AMD EPYC).", "r²SCAN+rVV10 single point with band energies, 2 runs (20 atoms, 18 k-points): 22 s (bands at 67 k-points) and 22 s (bands at 34 k-points) on 16 vCPUs (Intel Xeon).", "Together these used 25 vCPU-minutes."]}}